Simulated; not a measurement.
{"formula": "CaMn2O4", "space_group": "Pbcm", "property": "sound speeds, the Debye temperature, and rough estimates of the thermal conductivity", "method": {"name": "Christoffel's equation for sound, starting from the crystal as relaxed in r²SCAN+D4", "program": "dft", "run_in": "r²SCAN+D4", "by_quantity": ["Debye temperature, longitudinal speed of sound, transverse speed of sound: r²SCAN+D4, from the elastic constants"], "in_general": "The elastic constants, from strained cells in the ground state's own method, give the speeds and the Debye temperature. Cahill's model gives the conductivity of a glass, and Slack's formula a rough one for the crystal, with no scattering calculated and the anharmonicity guessed from Poisson's ratio. In our test on 51 measured crystals, with r²SCAN's elastic constants, Slack's was typically off by a factor of 2.6, either way. The ground state's own program gives the stresses. Our own scripts fit the elastic constants to them, and apply the published formulas."}, "structure": {"cell": {"a": 3.151, "b": 9.91, "c": 9.651}, "sites": [["Ca", "4d", 0.1816, 0.1471, 0.25], ["Mn", "8e", 0.3001, 0.6132, 0.5682], ["O", "4c", 0.0925, 0.25, 0], ["O", "4d", 0.3086, 0.8165, 0.25], ["O", "8e", 0.3027, 0.5274, 0.1078]], "relaxed_in": "r²SCAN+D4", "starting_structure": "a measured one from the Crystallography Open Database"}, "values": {"longitudinal_sound_speed_of_a_polycrystal_in_km/s": 7.07, "shear_sound_speed_of_a_polycrystal_in_km/s": 4.11, "Debye_mean_of_the_sound_speeds_in_km/s": 4.53, "highest_sound_speed_in_any_direction_in_km/s": 8.26, "lowest_sound_speed_in_any_direction_in_km/s": 3.79, "acoustic_impedance_of_a_polycrystal_in_MRayl": 33.3, "Debye_temperature_from_the_elastic_constants_in_K": 611, "least_lattice_thermal_conductivity_at_300_K_by_Cahill's_model_in_W/(m_K)": 1.37, "lattice_thermal_conductivity_at_300_K_by_Slack's_formula_in_W/(m_K)": 8.2}, "notes_on_the_results": {"notes": ["Sound, from the elastic constants by the DFT code's r²SCAN+D4: in a polycrystal 7.07 km/s lengthwise and 4.11 in shear, from a bulk modulus of 129 GPa, a shear modulus of 79.7 GPa and a density of 4.72 g/cm³. Its acoustic impedance is 33.3 MRayl.", "The three waves' speeds in km/s are 6.45, 3.97 and 3.79 along a; 6.75, 4.54 and 3.97 along b; 8.26, 4.54 and 3.79 along c. Over all directions they range from 3.79 to 8.26.", "Debye temperature: 611 K, from a mean speed of 4.53 km/s, which is over the single crystal's directions and weights the slowest waves most.", "Cahill's model gives 1.37 W/(m K) at 300 K for the conductivity that its lattice would have as a glass, which is roughly the least that it could have.", "Slack's formula gives 8.2 W/(m K) at 300 K, for 28 atoms in the primitive cell and a Grüneisen parameter of 1.47, which is only guessed from Poisson's ratio, 0.24. No scattering of phonons was calculated.", "A scan of these strained cells with the program dftd4 found no sharp step in D4."]}, "run_times": {"this_calculation": ["r²SCAN+D4 relaxation in a fixed cell for the elastic constants, 7 runs (56 atoms, 45 k-points, spin-polarised): from 32 s (1 step) to 2.9 min (4 steps) on 16 vCPUs, summing to 11 min.", "dftd4, D4 dispersion coefficients under strain (56 atoms): 4 s on 4 vCPUs (AMD EPYC).", "Together these used 2.9 vCPU-hours."]}}